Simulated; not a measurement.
{"material": "amorphous C₆₃Si₃₇ at 2.143 g/cm³", "family": "covalent amorphous films", "design": {"base": "C", "second": "Si", "second_percent": 37, "third": null, "third_percent": 0, "fourth": null, "fourth_percent": 0, "packing": 79}, "nominal_atomic_percent": {"C": 63.0, "Si": 37.0}, "method": "One cell of this glass, which learned potentials quenched from the melt and DFT then relaxed. One cell's values scatter about the glass's. Springs hindered gas molecules from forming while it was hot, and where there is Si they also hinder any O from bonding to C or H. The density is an input. So fast a quench leaves far more dangling bonds than a real film has, and the composition may really crystallise or unmix. VASP then calculated the cells in r²SCAN+rVV10 at one k-point, without spin. A cell counts as relaxed if no force is over 0.15 eV/Å. A learned potential proposes how the ions follow a strain or a field, and directions in which it slides are pinned. That can leave one cell's modulus a fifth too high. The moduli are Voigt's averages, an upper bound. Neighbours are counted within 0.4 Å of the sum of their covalent radii but not across four-membered rings, and their means are over the atoms other than hydrogen. The mean bond length averages each kind of bond's median, and leaves out bonds to hydrogen. The formation energy is from the elements' crystals and molecules, whose runs had their own cutoff and k-meshes, with no correction. The electrons' responses are plain r²SCAN's. The spectrum is of independent electrons on a finer mesh, with the empty bands raised by HSE06's shift. The index is at 633 nm, from ε∞ in a finite field, with that spectrum's dispersion. A defect's absorption can pull a cell's index below √ε∞.", "check_against_measurements": {"summary": "Against measurements on deposited films, at their measured densities, this method's mean error, and its root-mean-square error in a change, were: Young's modulus 15% high and 31% (9 cases, and 4 with no value); index 31% high and 76% (10 cases, and 7 with no value); dielectric constant κ 4% low and 23% (13 cases, and 1 with no value). Over amorphous materials of all sorts, they were 1% high and 2% for 50 bond lengths, and 1% high and 13% for 53 coordination numbers. The index did no better than predicting no change. No formation energy or thermal conductivity was compared.", "properties": {"Young's modulus": {"bar": "missed, with an error in a change of 31%, against a bar of 22% and 143% for predicting no change", "least_change_taken_as_resolved": "37%"}, "dielectric constant κ": {"bar": "missed, with an error in a change of 23%, against a bar of 15% and 40% for predicting no change", "least_change_taken_as_resolved": "27%"}, "mean bond length": {"bar": "missed, with an error in a change of 2.7% among films, against a bar of 2% and 22% for predicting no change", "least_change_taken_as_resolved": "4%"}, "mean coordination number": {"bar": "missed, with an error in a change of 13% (15% among films), against a bar of 10% and 69% for predicting no change", "least_change_taken_as_resolved": "17%"}}, "failed": {"refractive index": "an error in a change of 76%, against a bar of 3.5% and 18% for predicting no change"}}, "atoms_in_the_cell": {"C": 63, "Si": 37}, "density_g_per_cm3": 2.143, "youngs_modulus_gpa": 161.099, "mean_coordination": 3.46, "mean_bond_length_angstrom": 1.827, "formation_energy_ev_per_atom": 0.529, "pressure_gpa": -5.587, "bulk_modulus_gpa": 94.575, "shear_modulus_gpa": 66.236, "failures": [], "structure_from_the_learned_potential": {"cubic_cell_side_angstrom": 11.164, "positions_angstrom": {"C": [[2.783, 4.419, 6.406], [7.251, 1.084, 5.98], [8.098, 3.577, 10.074], [4.679, 10.706, 5.394], [3.945, 8.649, 6.707], [0.058, 4.209, 5.034], [2.969, 7.212, 1.525], [2.536, 2.401, 0.899], [3.815, 9.653, 5.646], [3.317, 8.16, 0.499], [9.383, 8.86, 9.77], [9.869, 9.577, 5.731], [10.655, 9.291, 2.9], [2.852, 9.808, 9.906], [4.097, 0.803, 5.057], [8.197, 4.985, 6.001], [10.991, 2.854, 2.052], [6.275, 2.35, 0.375], [4.776, 8.978, 7.778], [2.083, 10.648, 9.093], [5.678, 7.57, 0.643], [9.841, 7.262, 1.279], [7.573, 6.804, 8.718], [4.502, 4.591, 3.805], [2.28, 4.806, 2.805], [8.118, 0.789, 7.311], [0.082, 3.363, 9.82], [8.61, 3.789, 2.733], [0.967, 8.906, 0.032], [7.916, 7.545, 3.888], [5.778, 10.748, 9.022], [9.881, 5.482, 8.554], [2.671, 0.813, 4.574], [0.71, 10.508, 8.726], [1.289, 5.8, 2.645], [1.639, 7.007, 2.022], [2.443, 9.671, 5.248], [7.566, 3.573, 8.594], [5.406, 6.75, 1.768], [1.831, 10.789, 4.689], [0.002, 0.228, 7.88], [3.637, 5.264, 2.853], [8.105, 2.988, 3.753], [0.182, 3.416, 8.435], [0.875, 7.036, 6.29], [3.763, 2.208, 0.542], [2.339, 8.972, 10.936], [5.822, 4.903, 4.026], [10.074, 3.928, 2.335], [4.035, 6.424, 2.081], [4.987, 1.892, 0.025], [6.136, 2.278, 5.987], [4.746, 2.029, 5.397], [5.695, 10.063, 7.68], [10.842, 4.62, 7.71], [10.395, 1.109, 4.534], [2.196, 2.178, 4.212], [8.817, 9.873, 8.844], [8.168, 10.814, 3.402], [7.02, 7.66, 11.128], [7.162, 7.177, 9.888], [4.629, 8.235, 11.158], [7.906, 4.898, 1.948]], "Si": [[9.807, 3.983, 6.211], [9.515, 5.449, 1.075], [1.06, 2.045, 10.731], [5.8, 2.993, 7.857], [4.866, 1.293, 9.32], [8.026, 9.448, 4.621], [9.551, 10.646, 7.299], [9.305, 10.393, 2.026], [8.687, 8.502, 0.359], [7.611, 0.042, 9.063], [0.496, 2.341, 5.065], [10.853, 5.243, 3.548], [3.722, 4.489, 7.915], [1.718, 2.979, 2.516], [0.839, 1.882, 7.422], [4.621, 9.349, 9.623], [8.899, 6.475, 5.096], [6.964, 3.804, 4.989], [10.334, 7.837, 6.351], [2.207, 8.141, 6.239], [3.51, 3.406, 4.993], [6.965, 4.044, 0.444], [9.559, 7.742, 3.033], [0.329, 8.195, 1.55], [6.404, 10.562, 5.999], [2.547, 1.255, 8.881], [7.975, 1.798, 10.848], [8.777, 2.439, 7.625], [11.104, 9.367, 9.878], [1.061, 5.19, 6.396], [8.548, 1.231, 4.328], [10.274, 1.371, 1.023], [11.032, 10.53, 4.439], [9.798, 4.498, 10.157], [8.052, 5.235, 7.892], [9.428, 7.354, 8.488], [6.737, 6.118, 2.912]]}}, "structure_relaxed_by_dft": {"cubic_cell_side_angstrom": 11.164, "positions_angstrom": {"C": [[2.812, 4.422, 6.418], [7.243, 1.055, 5.953], [8.145, 3.58, 10.078], [4.691, 10.687, 5.325], [3.922, 8.629, 6.698], [0.038, 4.258, 5.025], [2.974, 7.21, 1.483], [2.549, 2.363, 0.92], [3.803, 9.666, 5.638], [3.309, 8.168, 0.467], [9.38, 8.82, 9.785], [9.864, 9.589, 5.715], [10.671, 9.23, 2.951], [2.833, 9.83, 9.901], [4.099, 0.796, 5.029], [8.124, 4.995, 6.033], [10.968, 2.793, 2.086], [6.288, 2.341, 0.314], [4.769, 8.968, 7.765], [2.049, 10.702, 9.11], [5.669, 7.582, 0.626], [9.852, 7.236, 1.326], [7.5, 6.799, 8.685], [4.499, 4.556, 3.756], [2.303, 4.768, 2.713], [8.116, 0.78, 7.263], [0.119, 3.427, 9.839], [8.617, 3.799, 2.763], [0.942, 8.909, 0.036], [7.911, 7.52, 3.921], [5.769, 10.745, 9.009], [9.862, 5.532, 8.572], [2.662, 0.828, 4.595], [0.666, 10.564, 8.759], [1.313, 5.761, 2.555], [1.644, 6.986, 1.973], [2.435, 9.708, 5.298], [7.633, 3.539, 8.577], [5.405, 6.777, 1.768], [1.811, 10.819, 4.719], [11.134, 0.298, 7.884], [3.647, 5.238, 2.799], [8.089, 2.989, 3.759], [0.204, 3.476, 8.445], [0.855, 7.031, 6.298], [3.783, 2.219, 0.558], [2.323, 8.986, 10.915], [5.805, 4.904, 4.029], [10.065, 3.91, 2.318], [4.032, 6.429, 2.058], [5.002, 1.872, 0.02], [6.137, 2.251, 5.985], [4.747, 2.025, 5.364], [5.688, 10.046, 7.647], [10.825, 4.656, 7.719], [10.392, 1.133, 4.554], [2.19, 2.193, 4.234], [8.805, 9.849, 8.838], [8.18, 10.831, 3.371], [7.026, 7.58, 11.15], [7.141, 7.135, 9.891], [4.624, 8.246, 11.132], [7.91, 4.907, 1.967]], "Si": [[9.788, 4.046, 6.205], [9.532, 5.438, 1.087], [1.056, 2.073, 10.705], [5.831, 3.004, 7.866], [4.884, 1.284, 9.299], [8.066, 9.486, 4.632], [9.556, 10.662, 7.282], [9.326, 10.333, 2.051], [8.697, 8.436, 0.393], [7.598, 0.016, 8.995], [0.489, 2.375, 5.079], [10.893, 5.275, 3.492], [3.763, 4.533, 7.946], [1.726, 2.93, 2.532], [0.831, 1.935, 7.422], [4.593, 9.352, 9.601], [8.677, 6.579, 5.308], [6.926, 3.798, 5.003], [10.34, 7.859, 6.375], [2.218, 8.127, 6.232], [3.524, 3.418, 4.989], [7.035, 4.029, 0.458], [9.665, 7.56, 3.158], [0.324, 8.192, 1.562], [6.392, 10.535, 5.962], [2.555, 1.292, 8.881], [8.047, 1.79, 10.822], [8.899, 2.387, 7.611], [11.079, 9.398, 9.894], [1.07, 5.188, 6.391], [8.528, 1.223, 4.346], [10.277, 1.327, 1.021], [11.042, 10.539, 4.438], [9.824, 4.531, 10.171], [8.048, 5.219, 7.94], [9.385, 7.385, 8.498], [6.735, 6.134, 2.908]]}}, "run_times": ["melt and quenches on learned NEPs in LAMMPS, and an anneal on PET-MAD-S 1.6, 6 runs (100 atoms): 3,396 to 5,727 s each on 4 vCPUs (AMD EPYC, Intel Xeon).", "r²SCAN+rVV10 relaxation in VASP, 6 runs (100 atoms): 407 to 624 s each on 16 vCPUs (AMD EPYC, Intel Xeon).", "r²SCAN response to a field in VASP, with no result, 3 runs: 56 to 87 s each on 16 vCPUs (AMD EPYC).", "r²SCAN+rVV10 elastic constants in VASP, 6 runs (100 atoms): 650 to 1,578 s each on 16 vCPUs (AMD EPYC).", "HSE06 levels in VASP, 4 runs (100 atoms): 55 to 149 s each on 16 vCPUs (AMD EPYC, Intel Xeon).", "r²SCAN optical spectrum in VASP, 4 runs (100 atoms): 337 to 617 s each on 16 vCPUs (AMD EPYC).", "r²SCAN response to a field in VASP (100 atoms): 3,141 s on 16 vCPUs (AMD EPYC).", "a step, with no result, 2 runs: 707 to 13,101 s each on 16 vCPUs (AMD EPYC)."]}